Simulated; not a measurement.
{"formula": "La3Ta2N5Se2", "space_group": "I4/mmm", "property": "refractive index and optical absorption", "method": {"name": "r²SCAN by independent particles, moved to HSE06's gap, without excitons, local fields, phonons or spin–orbit coupling", "program": "dft", "known_error": "In our tests on 54 crystals with direct gaps over 1.2 eV, it missed the refractive index measured below the gap by 3% on average, while Abbe numbers were about a quarter too high, and absorption near the edge was often only half the measured."}, "notes": ["r²SCAN misplaces the f levels of La, so the transitions from or to them are unreliable.", "The remaining notes are on the crystal's structure and ground state.", "With spin–orbit coupling a gap in r²SCAN is usually too narrow, so it needn't be nearer the real one than the gap without."], "caution": "Some of these results are doubtful; see the notes after them.", "structure": {"cell": {"a": 4.118, "c": 23.997}, "sites": [["La", "2a", 0, 0, 0], ["La", "4e", 0, 0, 0.1604], ["Ta", "4e", 0, 0, 0.4189], ["N", "2b", 0, 0, 0.5], ["N", "8g", 0, 0.5, 0.0886], ["Se", "4e", 0, 0, 0.2983]], "relaxed_in": "r²SCAN", "starting_structure": "a calculated one from the Alexandria database"}, "values": {"refractive_index_at_long_wavelengths": 3.17, "electronic_permittivity": 10.0, "refractive_index_at_589_nm": 3.42, "refractive_index_at_589_nm_by_polarisation": {"across c": 3.47, "along c": 3.32}, "birefringence_at_long_wavelengths": 0.284, "birefringence_at_589_nm": 0.146, "abbe_number": null, "onset_of_direct_absorption_at_1_per_μm_eV": 0.91, "onset_above_band_gap_eV": 0.02, "onset_of_direct_absorption_at_10_per_μm_eV": 2.19, "direct_absorption_at_589_nm_per_μm": 8.8, "efficiency_of_an_ideal_solar_cell_0.5_μm_thick_by_direct_absorption_percent": 26.6}, "ground_state": {"method": "r²SCAN", "program": "dft", "energy_above_hull_meV_per_atom": 0, "magnetic_order": "none"}, "notes_on_the_results": {"notes": ["Every transition is moved up by 0.41 eV, which makes the least direct gap 0.89 eV, as in HSE06. That is also its band gap.", "The transition across r²SCAN's least direct gap, at Γ, is allowed: its Kane energy 2|p|²/m is 1.02 eV, as a mean over polarisations (1.5 across c and 0.00 along c). That is summed over the 2 transitions within about 0.03 eV of the lowest.", "Some polarisation reaches 1 per μm at 0.89 eV, and at 1.68 eV all of them do, a spread of 0.79 eV. By axis, it is first reached at 0.89 eV across c and 1.68 eV along c. In between, the strongest absorption falls back to 1.5 per μm, at 1.12 eV.", "Up to 8 eV, the mean ε₂, smoothed, has peaks of 11 at 4.7 eV and 10 at 5.8 eV.", "Light of 589 nm lies above the direct gap, so the index there is the real part of a complex one, which we haven't tested and which can change fast with the wavelength. The mean index rises by 0.1999 from 656 to 486 nm, for an Abbe number of 12.1, which doesn't count, since the crystal absorbs at or near those wavelengths.", "Sunlight (AM1.5G) offers 52.1 mA/cm² above the band gap of 0.89 eV, of which a film 500 nm thick on a mirror, with no reflection at its front, absorbs 48.1. With only the radiative loss of a perfect absorber with that gap, a film's efficiency would be 26.6%.", "Spin–orbit coupling, which is left out, narrows the least direct gap by 0.18 eV, and may move the onsets by as much. The absorption at 589 nm could then be much stronger.", "The onsets share the error of HSE06's gap. In our tests on 27 semiconductors to which it gave under 1 eV, HSE06 missed the measured gap by 0.2 eV on average.", "The remaining notes are on the crystal's structure and ground state.", "In r²SCAN, a gap as narrow as this crystal's is often half the real one, or less."]}, "run_times": {"this_property": ["HSE06 single point with band energies (12 atoms, 147 k-points, bands at 4 k-points): 65 s on 16 vCPUs (AMD EPYC).", "HSE06 single point (12 atoms, 147 k-points): 73 s on 16 vCPUs (AMD EPYC).", "r²SCAN single point with independent-particle optics, 2 runs (12 atoms, 144 k-points): 20 s (1 k-point for the optics, 61 empty bands) and 3.5 min (88 empty bands) on 4 vCPUs (AMD EPYC).", "Together these used 52 vCPU-minutes."]}}